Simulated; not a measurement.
{"series": "Core levels of the products of the adsorption of the compounds MF3 on amorphous Si₃N₄ with 4.3 NH₂ and 4.3 NH per nm²", "what_changes": "the central atom M", "about": "These values are gathered from the members' own records, and the series may have further members that aren't given here. A pair of members is compared in the methods that have both. The methods disagree on it if two put it in opposite orders, each by more than any stated margin, and it's otherwise too close to tell if one is within that margin. Signs are counted likewise. A percentage is null where the mean size is within the margin. Agreement between methods doesn't show that they're right.", "quantities": [{"quantity": "shift from the substrate's own line, of a surface atom that the species has changed, in eV", "methods_and_checks": ["Plane-wave PAW DFT in VASP 6.6.1, as the difference of total energies with and without a core hole, corrected on a surface for the hole's periodic images. Each functional takes the same structure, which r²SCAN+rVV10 in our DFT code relaxed, mostly from a learned potential's proposal. Each element's binding energies are tied to one measured line, so the functionals' agreement on their size shows little, and it's their changes between members that test them. The runs have a frozen core, and on our test molecules r²SCAN's 2p shifts of Al, Si, P and S were on average 6 to 7% larger than all-electron PySCF's, by up to 0.6 eV, and some metals' were off by as large a share or more. A small shift whose initial- and final-state parts nearly cancel can be off by a larger one. A member with unlike atoms of an element gives the sort that its note names. Unless the quantity names an element, that atom can be of another element from one member to the next, as the one that binds comes first. Outside metals each face has its own zero, its vacuum level, so a change of binding energy between faces includes that of their potentials, and spectra wouldn't show it as it stands. Members can differ in their site and coverage, and their own records have the known errors."], "members": [{"member": "NF3", "note": "2p3/2 of surface Si bonded to 3 N, and to F of the species; its sort is unchecked against measurements", "r²SCAN": 0.53, "HSE06": 0.53, "PBEsol": 0.49}, {"member": "ClF3", "note": "2p3/2 of surface Si bonded to 3 N, and to F of the species; its sort is unchecked against measurements", "HSE06": 0.63, "PBEsol": 0.49}]}]}